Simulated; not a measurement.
{"material": "amorphous SiO₂/largely crystalline HfO₂ with an oxide layer of 75% Ti and 25% Sn", "family": "dipole layers between amorphous silica and largely crystalline hafnia", "design": {"dopant": "Sn", "codopant": "Ti", "share": 75}, "added_cations_1e14_per_cm2": {"Sn": 1.81, "Ti": 5.44}, "method": "Learned potentials made this structure. NEP89 quenched the two films, and PET-MAD relaxed them, and then, with every mass set to 25 u, melted the middle of the stack at 5000 K, held it at 3200 K for 4.5 ps, cooled it to 1400 K in 9 ps and then to 100 K, and relaxed it. r²SCAN at 500 eV (PAW, Γ point, dipole correction) then relaxed it for up to 12 steps, towards 0.12 eV/Å. Atoms tagged 0 stayed where the potentials put them, and those tagged 2 moved as one body. The undoped stacks' and crystalline oxides' values were calculated beforehand in the DFT code, with the same PAW files. A threshold shift is the vacuum step of a blank, which is the same stack with a layer of HfO₂, less this stack's.", "check_against_measurements": "This method missed its check: for six elements, differences between mean shifts were 0.32 V off, where 0.25 was allowed and predicting no change gives 0.44. That supports a large change's direction, and not its size. The other quantities are unchecked. No measured shift was compared for Sn. Measured with Ti alone, in other stacks: about +0.25 V for 1 nm of its oxide (Maeng et al., Applied Physics Letters 96, 082905, 2010).", "limits": "There is no silicon channel, gate metal or fixed charge, and the layer was put at the interface by hand. The potentials have no explicit long-range electrostatics. PET-MAD's energies favour large dipoles more than r²SCAN's do, so it probably exaggerates differences between layers. The slab's free faces can set its gap. The melt's height is fixed by an assumed volume for each oxide, which the added thickness mostly repeats.", "note": "This is one small glass. Its step scatters from glass to glass by 0.6 to 1.2 V, depending on the layer, so only the mean of many is a prediction. A state's shares are as the DFT code divides it among the atoms, and another division would give other shares.", "zero_of_the_shifts": "The blank only adds HfO₂ to HfO₂, which should shift nothing, yet its vacuum step lies 0.26 ± 0.05 V from that of the stack with no layer, for an unknown cause. So the zero of these shifts is unsure by about that much, and those from the blank were mostly more negative than the measured ones. This layer's mean shift is negative from the blank and positive from the stack with no layer, so the calculation doesn't show which way it moves a threshold.", "threshold_shift_of_all_cells_V": {"mean": -0.15, "standard_error": 0.065, "cells": 123, "mean_from_the_stack_with_no_layer": 0.126}, "r2SCAN": {"vacuum_step_hafnia_less_silica_eV": -1.469, "slab_gap_eV": 2.454, "highest_filled_state_shares": {"O": 0.94, "Si": 0.01, "Hf": 0.02, "Ti": 0.03, "Sn": 0.0}, "lowest_empty_state_shares": {"O": 0.47, "Si": 0.04, "Hf": 0.0, "Ti": 0.18, "Sn": 0.31}, "threshold_shift_V": -0.157, "largest_force_left_eV_per_angstrom": 0.076, "dopants": {"Sn": {"effective_coordination_number": 4.32, "oxygen_bond_angstrom": 1.991, "share_of_its_oxygens_on_Si": 0.67, "share_of_its_oxygens_on_Hf": 0.22}, "Ti": {"effective_coordination_number": 4.44, "oxygen_bond_angstrom": 1.883, "share_of_its_oxygens_on_Si": 0.26, "share_of_its_oxygens_on_Hf": 0.7}}, "Si_O_Si_bridges": 39, "oxygens_on_one_Si": 18, "O_O_bonds": 0}, "structure_from_the_learned_potentials": {"cell_angstrom": [10.5, 10.5, 29.0], "elements": "O Si O O O O O O O O O O O Si Si Si O O Si Si O O O O Si Si O Si Si O Si O Si O O O O Si O Si Si O O O Si O O O O O Si O O O O O O O Si O Si O Si O O Si Si Si Si O O O O Hf O O O Hf O O O Hf O O Hf O O Hf Hf O O Hf O O O O Hf O O O O Hf Hf O Hf O Hf Hf O Hf O O O Hf O O Hf O O Hf O O O Hf Hf O Hf O O O O Hf Hf O O Hf O O O O O Hf O O Ti O O O O O Sn O Sn O Ti Ti O O O O O Ti O O O O Ti Ti", "tags": "100110001110111100110010000011100110110001111101011010011110000111001100121121222111221122211111122121222221211212221121221121112212211221112221111111111111111111111111", "positions_angstrom": [[5.87, 8.258, 13.197], [8.002, 7.991, 6.031], [7.133, 3.147, 7.402], [8.024, 6.472, 9.485], [1.509, 8.467, 9.084], [8.863, 3.274, 5.494], [6.727, 7.056, 5.644], [1.797, 2.548, 8.481], [2.139, 2.263, 18.12], [4.213, 4.121, 13.175], [2.302, 9.125, 16.283], [3.029, 1.208, 6.567], [7.291, 0.408, 11.983], [5.551, 7.492, 14.588], [0.921, 2.832, 11.999], [1.67, 8.734, 17.681], [7.755, 9.486, 5.369], [6.931, 1.698, 5.145], [3.343, 5.33, 13.892], [0.435, 4.882, 15.403], [6.109, 5.636, 7.777], [7.339, 0.576, 7.505], [0.224, 2.568, 10.547], [2.779, 5.827, 8.383], [5.842, 5.8, 6.19], [6.678, 1.872, 8.272], [9.803, 2.257, 7.95], [6.895, 0.259, 5.947], [4.74, 8.952, 9.455], [0.783, 3.886, 16.694], [1.168, 5.965, 12.032], [10.271, 7.116, 8.162], [10.006, 3.238, 6.631], [7.935, 2.132, 15.382], [5.481, 0.69, 14.152], [5.298, 10.439, 5.949], [5.795, 5.302, 10.402], [6.185, 0.927, 10.98], [10.113, 4.796, 7.077], [2.876, 5.554, 6.783], [8.895, 7.682, 8.82], [6.958, 1.842, 9.849], [2.515, 2.514, 12.104], [4.5, 6.237, 14.565], [10.4, 8.625, 12.796], [0.085, 7.0, 12.624], [8.03, 8.326, 7.616], [3.874, 2.162, 15.144], [1.516, 6.285, 6.198], [2.056, 4.694, 14.795], [0.42, 9.364, 9.895], [4.183, 9.732, 8.114], [5.259, 10.2, 10.411], [0.881, 2.665, 5.982], [4.234, 6.1, 6.059], [9.374, 8.842, 9.791], [0.612, 9.339, 11.485], [3.651, 7.89, 10.044], [2.354, 7.102, 9.43], [3.01, 3.944, 6.589], [10.464, 6.344, 6.738], [6.355, 4.455, 5.375], [4.367, 0.51, 7.152], [1.483, 6.266, 10.49], [0.528, 0.326, 9.241], [6.415, 6.3, 9.243], [2.219, 2.569, 6.901], [7.271, 3.165, 5.789], [0.43, 1.921, 9.095], [5.928, 7.861, 9.232], [9.401, 7.14, 5.732], [5.075, 1.674, 8.055], [9.892, 1.45, 17.979], [9.24, 10.066, 23.427], [1.778, 1.161, 15.677], [9.25, 3.49, 19.184], [5.739, 8.603, 22.034], [8.606, 5.213, 19.879], [2.24, 0.826, 21.847], [2.24, 3.351, 22.035], [7.49, 0.86, 23.803], [8.982, 10.42, 16.985], [2.226, 9.741, 18.862], [7.009, 7.121, 15.223], [7.489, 7.484, 22.323], [3.988, 6.111, 23.795], [8.91, 10.134, 19.49], [6.07, 1.639, 16.013], [2.24, 10.068, 23.428], [3.991, 8.919, 23.855], [9.238, 0.82, 21.844], [5.636, 6.858, 19.63], [7.147, 0.583, 17.702], [0.837, 9.26, 13.942], [9.724, 0.294, 15.261], [7.661, 7.34, 20.215], [8.551, 6.682, 16.47], [3.99, 0.86, 23.798], [2.24, 8.601, 22.036], [3.708, 4.171, 16.862], [5.74, 6.077, 21.842], [2.298, 0.969, 19.677], [3.99, 2.236, 22.328], [9.24, 3.346, 22.039], [5.74, 4.82, 23.424], [7.487, 3.67, 23.854], [3.988, 7.487, 22.325], [3.524, 10.345, 15.385], [7.489, 8.918, 23.85], [5.645, 4.51, 17.525], [5.714, 9.419, 19.151], [0.491, 3.667, 23.854], [9.676, 4.224, 14.666], [5.741, 10.069, 23.427], [9.241, 8.598, 22.036], [0.487, 6.108, 23.804], [9.404, 8.211, 19.351], [3.869, 7.524, 20.289], [9.243, 6.07, 21.843], [2.45, 6.173, 19.604], [2.234, 6.075, 21.845], [3.99, 3.67, 23.853], [0.524, 1.926, 20.203], [6.096, 9.06, 17.192], [0.489, 7.481, 22.329], [8.847, 8.899, 13.104], [5.868, 0.962, 19.366], [4.732, 0.262, 16.963], [0.49, 8.917, 23.855], [7.489, 6.111, 23.795], [4.254, 5.355, 19.075], [2.239, 4.819, 23.427], [7.488, 2.233, 22.329], [0.694, 4.438, 12.241], [4.077, 1.66, 20.117], [0.49, 2.232, 22.328], [5.74, 3.353, 22.033], [7.758, 4.902, 16.656], [5.857, 7.021, 17.68], [1.156, 4.599, 19.424], [5.742, 0.827, 21.846], [9.24, 4.818, 23.427], [0.488, 0.858, 23.799], [7.452, 1.912, 20.221], [7.825, 3.828, 14.947], [7.304, 4.164, 13.144], [7.238, 10.01, 15.589], [5.26, 2.14, 11.708], [5.983, 3.664, 15.616], [2.047, 7.206, 18.015], [5.814, 4.12, 11.963], [0.033, 8.967, 17.697], [7.122, 9.794, 13.587], [0.24, 1.865, 13.101], [0.48, 3.275, 18.489], [0.691, 0.557, 14.326], [0.499, 7.45, 20.243], [10.425, 6.36, 15.794], [8.137, 8.481, 17.478], [2.596, 6.216, 12.788], [6.765, 5.007, 19.335], [2.577, 2.971, 16.365], [9.276, 6.321, 18.421], [4.838, 8.613, 15.556], [2.978, 0.329, 13.45], [5.701, 2.595, 18.003], [3.86, 1.842, 13.215], [9.181, 1.386, 19.725]]}, "structure_after_r2SCAN": {"cell_angstrom": [10.5, 10.5, 29.0], "elements": "O Si O O O O O O O O O O O Si Si Si O O Si Si O O O O Si Si O Si Si O Si O Si O O O O Si O Si Si O O O Si O O O O O Si O O O O O O O Si O Si O Si O O Si Si Si Si O O O O Hf O O O Hf O O O Hf O O Hf O O Hf Hf O O Hf O O O O Hf O O O O Hf Hf O Hf O Hf Hf O Hf O O O Hf O O Hf O O Hf O O O Hf Hf O Hf O O O O Hf Hf O O Hf O O O O O Hf O O Ti O O O O O Sn O Sn O Ti Ti O O O O O Ti O O O O Ti Ti", "tags": "100110001110111100110010000011100110110001111101011010011110000111001100121121222111221122211111122121222221211212221121221121112212211221112221111111111111111111111111", "positions_angstrom": [[6.028, 8.299, 13.199], [8.002, 7.991, 6.031], [7.133, 3.147, 7.402], [8.029, 6.477, 9.485], [1.528, 8.471, 9.039], [8.863, 3.274, 5.494], [6.727, 7.056, 5.644], [1.797, 2.548, 8.481], [2.407, 2.328, 18.093], [4.353, 4.202, 13.12], [2.537, 9.205, 16.226], [3.029, 1.208, 6.567], [7.382, 0.378, 11.934], [5.745, 7.519, 14.587], [1.024, 2.864, 11.988], [1.959, 8.821, 17.65], [7.755, 9.486, 5.369], [6.931, 1.698, 5.145], [3.5, 5.403, 13.854], [0.638, 4.945, 15.411], [6.109, 5.636, 7.777], [7.339, 0.576, 7.505], [0.278, 2.573, 10.564], [2.779, 5.827, 8.383], [5.842, 5.8, 6.19], [6.678, 1.872, 8.272], [9.803, 2.257, 7.95], [6.895, 0.259, 5.947], [4.756, 8.968, 9.455], [1.002, 3.946, 16.69], [1.26, 6.0, 12.047], [10.271, 7.116, 8.162], [10.006, 3.238, 6.631], [8.15, 2.172, 15.224], [5.664, 0.678, 14.183], [5.298, 10.439, 5.949], [5.815, 5.318, 10.39], [6.253, 0.917, 10.972], [10.113, 4.796, 7.077], [2.876, 5.554, 6.783], [8.895, 7.682, 8.82], [6.993, 1.85, 9.838], [2.632, 2.574, 12.052], [4.652, 6.304, 14.541], [10.537, 8.652, 12.803], [0.182, 7.02, 12.667], [8.03, 8.326, 7.616], [4.087, 2.259, 15.048], [1.516, 6.285, 6.198], [2.252, 4.738, 14.789], [0.447, 9.362, 9.872], [4.183, 9.732, 8.114], [5.292, 10.216, 10.406], [0.881, 2.665, 5.982], [4.234, 6.1, 6.059], [9.401, 8.833, 9.792], [0.698, 9.326, 11.452], [3.664, 7.911, 10.047], [2.376, 7.117, 9.419], [3.01, 3.944, 6.589], [10.464, 6.344, 6.738], [6.355, 4.455, 5.375], [4.367, 0.51, 7.152], [1.517, 6.301, 10.497], [0.528, 0.331, 9.233], [6.425, 6.315, 9.23], [2.219, 2.569, 6.901], [7.271, 3.165, 5.789], [0.434, 1.926, 9.101], [5.935, 7.874, 9.212], [9.401, 7.14, 5.732], [5.075, 1.674, 8.055], [10.177, 1.501, 17.98], [9.557, 10.14, 23.418], [2.031, 1.236, 15.66], [9.557, 3.559, 19.191], [6.057, 8.676, 22.024], [8.888, 5.268, 19.877], [2.557, 0.899, 21.838], [2.558, 3.424, 22.026], [7.808, 0.933, 23.794], [9.255, 10.464, 17.002], [2.525, 9.841, 18.816], [7.21, 7.12, 15.184], [7.806, 7.558, 22.314], [4.305, 6.184, 23.786], [9.184, 10.188, 19.472], [6.334, 1.687, 15.985], [2.557, 10.141, 23.419], [4.308, 8.992, 23.846], [9.555, 0.894, 21.835], [5.942, 6.889, 19.625], [7.426, 0.669, 17.673], [1.023, 9.286, 13.904], [9.988, 0.343, 15.289], [7.959, 7.395, 20.211], [8.748, 6.71, 16.471], [4.307, 0.934, 23.789], [2.557, 8.674, 22.027], [3.962, 4.198, 16.83], [6.058, 6.15, 21.833], [2.611, 1.059, 19.649], [4.307, 2.309, 22.319], [9.557, 3.419, 22.03], [6.057, 4.893, 23.415], [7.804, 3.744, 23.844], [4.306, 7.56, 22.316], [3.806, 10.399, 15.348], [7.806, 8.992, 23.841], [5.899, 4.55, 17.515], [5.997, 9.532, 19.135], [0.808, 3.741, 23.844], [9.877, 4.305, 14.663], [6.058, 10.142, 23.418], [9.559, 8.671, 22.026], [0.804, 6.182, 23.794], [9.702, 8.264, 19.331], [4.187, 7.59, 20.279], [9.56, 6.143, 21.833], [2.744, 6.274, 19.589], [2.551, 6.148, 21.836], [4.308, 3.743, 23.844], [0.841, 1.998, 20.191], [6.364, 9.129, 17.192], [0.806, 7.554, 22.32], [9.001, 8.961, 13.14], [6.178, 1.048, 19.364], [4.977, 0.342, 16.927], [0.808, 8.99, 23.846], [7.806, 6.185, 23.786], [4.541, 5.43, 19.04], [2.557, 4.892, 23.417], [7.806, 2.306, 22.32], [0.808, 4.466, 12.241], [4.384, 1.748, 20.108], [0.807, 2.306, 22.318], [6.057, 3.426, 22.024], [7.978, 4.93, 16.654], [6.19, 7.094, 17.683], [1.479, 4.683, 19.408], [6.06, 0.9, 21.837], [9.557, 4.891, 23.418], [0.805, 0.931, 23.79], [7.768, 1.981, 20.212], [8.021, 3.882, 14.877], [7.474, 4.214, 13.076], [7.477, 10.072, 15.587], [5.378, 2.152, 11.728], [6.218, 3.707, 15.584], [2.365, 7.301, 17.992], [5.956, 4.144, 11.933], [0.322, 9.029, 17.71], [7.275, 9.835, 13.593], [0.412, 1.896, 13.126], [0.782, 3.351, 18.496], [0.94, 0.583, 14.323], [0.811, 7.527, 20.225], [10.64, 6.42, 15.821], [8.41, 8.538, 17.458], [2.698, 6.273, 12.779], [7.054, 5.051, 19.326], [2.8, 3.04, 16.299], [9.534, 6.373, 18.411], [5.081, 8.644, 15.586], [3.127, 0.381, 13.432], [5.985, 2.651, 17.982], [3.958, 1.917, 13.172], [9.496, 1.442, 19.719]]}, "run_times": ["melt and quench of 2 cells with the learned potential PET-MAD, 64 runs (168 atoms): 2,200 to 5,316 s each on 4 vCPUs (AMD EPYC, Intel Xeon).", "r²SCAN relaxation, 128 runs (168 atoms): 105 to 1,274 s each on 16 vCPUs (AMD EPYC, Intel Xeon).", "HSE06 single point, 4 runs (168 atoms): 670 to 1,073 s each on 16 vCPUs (AMD EPYC, Intel Xeon)."]}